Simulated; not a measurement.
{"formula": "AgRuF5", "space_group": "C2/c", "property": "electric field gradients and quadrupole couplings", "method": {"name": "r²SCAN", "program": "dft", "known_error": "In our tests on 74 crystals, none a known magnet or with a U, 83 quadrupole couplings lay typically 10% from the measured ones, but small ones can be far off, and in four salts with nearly degenerate d orbitals Fe's Mössbauer splittings were mostly 1.6 to 3 times too large."}, "notes": ["The gradients are for atoms at rest. Vzz is the tensor's principal value of largest size. A coupling is the size of eQVzz/h, for the isotope's tabulated quadrupole moment Q (Stone, IAEA, INDC(NDS)-0833, 2021). A site's number counts its element's sites in the structure's order.", "The gradients are those of the magnetic state, whose order, uneven filling of the orbitals or slight distortion can give a site a gradient or an asymmetry that the structure's symmetry forbids. Where it makes a site's atoms differ, the largest is given. An NQR line leaves out the hyperfine field of that order, which would split it.", "The remaining notes are on the crystal's structure and ground state.", "r²SCAN can choose the wrong magnetic order, or give one to a crystal that really has none."], "caution": "Some of these results are doubtful; see the notes after them.", "values": {"sites": {"Ag": {"Vzz_1e21_V_per_m2": -3.57, "asymmetry": 0.09}, "Ru": {"Vzz_1e21_V_per_m2": -14.7, "asymmetry": 0.99, "isotope": "101Ru", "quadrupole_coupling_size_MHz": 164, "highest_NQR_line_MHz": 43.3}, "F1": {"Vzz_1e21_V_per_m2": 15.0, "asymmetry": 0.34}, "F2": {"Vzz_1e21_V_per_m2": 14.0, "asymmetry": 0.65}, "F3": {"Vzz_1e21_V_per_m2": 12.4, "asymmetry": 0.24}}}, "structure": {"cell": {"a": 8.91, "b": 10.148, "c": 6.214, "beta": 126.91}, "sites": [["Ag", "4e", 0, 0.1121, 0.25], ["Ru", "4c", 0.25, 0.25, 0], ["F", "4e", 0, 0.6672, 0.25], ["F", "8f", 0.1433, 0.0895, 0.0247], ["F", "8f", 0.256, 0.3084, 0.2925]], "relaxed_in": "r²SCAN", "starting_structure": "a guess, made by putting other elements into another crystal's structure, and relaxing or resizing it with learned potentials"}, "ground_state": {"method": "r²SCAN", "program": "dft", "energy_above_hull_meV_per_atom": 0, "magnetic_order": "antiferromagnetic"}, "notes_on_the_results": {"notes": ["By Löwdin's projections, Ru's d orbitals hold 5.89 electrons, and dxy + dx²−y² − (dxz + dyz)/2 − dz² is −0.39, with z along the axis of Vzz. These counts move charge from anions to cations, so they compare only between sites with like neighbours, and to about 0.03 electron. A positive imbalance makes Vzz more positive, but uneven p orbitals, which aren't counted, often outweigh it.", "Where the asymmetry is near 1, Vzz's sign and axis say little.", "The remaining notes are on the crystal's structure and ground state.", "An estimate puts this formula's other structure higher. It rests on a stored DFT result in the DFT code's r²SCAN+rVV10, shifted by a fit to the scale of the DFT code's r²SCAN. Only the shift depends on a structure that a learned potential relaxed.", "Without a U, the gap in r²SCAN of a compound with moments on an open d shell can be several times too narrow.", "The ground state leaves out spin–orbit coupling, which is strong on Ru, and can change or remove the moments, and with them the order and any gap."]}, "run_times": {"this_property": ["r²SCAN single point with electric field gradients (28 atoms, 96 k-points, spin-polarised): 2.2 min on 16 vCPUs (AMD EPYC).", "r²SCAN single point (28 atoms, 96 k-points, spin-polarised): 2.0 min on 16 vCPUs (AMD EPYC).", "Together these used 67 vCPU-minutes."]}}